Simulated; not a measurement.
{"formula": "Mn2FeGaN", "space_group": "C2/m", "property": "magnetic moments under pressure", "method": {"name": "r²SCAN, from cells of slightly less and more volume with the shape and atoms relaxed, at 0 K", "program": "dft", "known_error": "In our tests of r²SCAN on three strongly magnetic metals, the net moment's fall with pressure was within 12% of the measured one in two of them, but three times too small in YFe₂, and in 29 crystals whose d ln m/d ln V was 1 or more, another meta-GGA found no magnetic order in half, and typically differed by a factor of two in the rest."}, "notes": ["r²SCAN can give V, Cr or Mn moments that are too large, or that the real metal lacks, and may then make it far too soft. In one test, on ten metals in which a third or more of the atoms were of those elements and had at least 1 μB, three bulk moduli were 24 to 43% below the measured ones, and the rest within 18%.", "The remaining notes are on the crystal's structure and ground state.", "r²SCAN can give a metal moments that are too large, or that the real one lacks, and can choose the wrong order."], "structure": {"cell": {"a": 5.597, "b": 5.556, "c": 3.855, "beta": 93.75}, "sites": [["Mn", "4e", 0.25, 0.25, 0], ["Fe", "2c", 0, 0, 0.5], ["Ga", "2d", 0, 0.5, 0.5], ["N", "2a", 0, 0, 0]], "relaxed_in": "r²SCAN", "starting_structure": "a calculated one, made by putting other elements into a structure from the Materials Project or the Crystallography Open Database and relaxing it with the learned potential PET-OMat"}, "values": {"log_moment_slope_with_log_volume": 0.92, "hydrostatic_bulk_modulus_GPa": 127}, "ground_state": {"method": "r²SCAN", "program": "dft", "energy_above_hull_meV_per_atom": 52, "magnetic_order": "antiferromagnetic"}, "notes_on_the_results": {"notes": ["With 2% less and more volume (steps of 0.02 in ln V), and the shape and atoms relaxed, in the same magnetic order, the pressure changes by +2.67 and −2.41 GPa, which is a bulk modulus of 127 GPa. Each 1% of volume changes a by 0.36%, b by 0.39% and c by 0.25%, and the angles too.", "The integral of the spin density's size, which is 1.97 μB per atom, changes by −1.86% when squeezed and by +1.82% when stretched, so d ln m/d ln V is 0.92.", "The remaining notes are on the crystal's structure and ground state.", "The crystal's relaxation began in space group P4/mmm with 5 atoms in the primitive cell, and didn't keep that symmetry."]}, "run_times": {"this_property": ["r²SCAN relaxation in a fixed cell, 7 runs (10 atoms, 9×9×9 k-mesh, spin-polarised, 1 step): 15 to 27 s each on 16 vCPUs (AMD EPYC), summing to 2.3 min."]}}